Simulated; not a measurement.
{"formula": "Mn3GeC", "space_group": "I4/mcm", "property": "shifts of the vibrations at Γ with pressure", "method": {"name": "harmonic modes at Γ, from force constants by displacements in r²SCAN, in cells with 2% less and more volume, with the shape and atoms relaxed, in the same magnetic order", "program": "The DFT code, with our own scripts for the modes and their slopes", "known_error": "In our only test on a metal, Sb, the slope was nearly twice the measured one, while in 14 insulators without moments, half of 62 measured slopes, all under 10 cm⁻¹ per GPa, were met within 0.4."}, "notes": ["A Grüneisen parameter is −d ln ν/d ln V, and a slope is that times the frequency over the bulk modulus, both at zero pressure and 0 K.", "In our tests, two codes' Grüneisen parameters differed by up to 0.15 for lines above 170 cm⁻¹, and mostly by up to 0.4 for those from 90 to 150, and none under 90 was compared. For a line near 90 cm⁻¹ that pressure softens fast, they were −5.9 and −4.4.", "In our tests on 20 non-magnetic metals in r²SCAN, 1.5 times the k-points along each axis changed the highest line's Grüneisen parameter by 3% or less in 18, and by 10 and 14% in the other two.", "The k-points can move a metal's low modes far: in our tests a denser mesh raised one by half in one metal, and made a large imaginary one real in another.", "The remaining notes are on the crystal's structure and ground state.", "A real form can lie above another if it is made at high pressure or temperature. DFT can also misrank two forms, as r²SCAN puts rutile above anatase, and hcp Co above bcc.", "r²SCAN can give a metal moments that are too large, or that the real one lacks, and can choose the wrong order."], "caution": "Some of these results are doubtful; see the notes after them.", "structure": {"cell": {"a": 5.28, "c": 8.343}, "sites": [["Mn", "4a", 0, 0, 0.25], ["Mn", "8h", 0.1727, 0.6727, 0], ["Ge", "4b", 0, 0.5, 0.25], ["C", "4c", 0, 0, 0]], "relaxed_in": "r²SCAN", "starting_structure": "a measured one from the Crystallography Open Database"}, "values": {"highest_mode_slope_cm-1_per_GPa": 8.2, "highest_mode_gruneisen_parameter": 1.73, "least_gruneisen_parameter_of_modes_from_50_cm-1": 0.66, "modes": [{"frequency_cm-1": 125, "symmetry": "Eg", "allowed_in": "Raman", "gruneisen_parameter": 1.5, "slope_cm-1_per_GPa": 1.3, "kinetic_energy_and_motion": "Ge 52%, Mn 48%"}, {"frequency_cm-1": 157, "symmetry": "Eu", "allowed_in": "infrared", "gruneisen_parameter": 2.2, "slope_cm-1_per_GPa": 2.4, "kinetic_energy_and_motion": "Mn 63%, Ge 35%"}, {"frequency_cm-1": 186, "symmetry": "Eg", "allowed_in": "Raman", "gruneisen_parameter": 1.25, "slope_cm-1_per_GPa": 1.6, "kinetic_energy_and_motion": "Mn 71%, Ge 29%"}, {"frequency_cm-1": 199, "symmetry": "A1g", "allowed_in": "Raman", "gruneisen_parameter": 1.9, "slope_cm-1_per_GPa": 2.7, "kinetic_energy_and_motion": "Mn 100%"}, {"frequency_cm-1": 204, "symmetry": "A2u", "allowed_in": "infrared", "gruneisen_parameter": 0.66, "slope_cm-1_per_GPa": 1.0, "kinetic_energy_and_motion": "Mn 68%, Ge 23%"}, {"frequency_cm-1": 210, "symmetry": "B2g", "allowed_in": "Raman", "gruneisen_parameter": 1.86, "slope_cm-1_per_GPa": 2.8, "kinetic_energy_and_motion": "Ge 83%, Mn 17%"}, {"frequency_cm-1": 219, "symmetry": "Eu", "allowed_in": "infrared", "gruneisen_parameter": 1.34, "slope_cm-1_per_GPa": 2.1, "kinetic_energy_and_motion": "Mn 67%, Ge 31%"}, {"frequency_cm-1": 232, "symmetry": "Eu", "allowed_in": "infrared", "gruneisen_parameter": 1.37, "slope_cm-1_per_GPa": 2.2, "kinetic_energy_and_motion": "Mn 87%"}, {"frequency_cm-1": 238, "symmetry": "B1u", "allowed_in": "neither Raman nor infrared", "gruneisen_parameter": 1.41, "slope_cm-1_per_GPa": 2.4, "kinetic_energy_and_motion": "Mn 100%"}, {"frequency_cm-1": 240, "symmetry": "A2g", "allowed_in": "neither Raman nor infrared", "gruneisen_parameter": 2.16, "slope_cm-1_per_GPa": 3.7, "kinetic_energy_and_motion": "Mn 100%"}, {"frequency_cm-1": 253, "symmetry": "B2g", "allowed_in": "Raman", "gruneisen_parameter": 4.66, "slope_cm-1_per_GPa": 8.4, "kinetic_energy_and_motion": "Mn 83%, Ge 17%"}, {"frequency_cm-1": 265, "symmetry": "B1g", "allowed_in": "Raman", "gruneisen_parameter": 2.02, "slope_cm-1_per_GPa": 3.8, "kinetic_energy_and_motion": "Mn 100%"}, {"frequency_cm-1": 267, "symmetry": "Eg", "allowed_in": "Raman", "gruneisen_parameter": 1.63, "slope_cm-1_per_GPa": 3.1, "kinetic_energy_and_motion": "Mn 80%, Ge 20%"}, {"frequency_cm-1": 300, "symmetry": "A2u", "allowed_in": "infrared", "gruneisen_parameter": 1.69, "slope_cm-1_per_GPa": 3.6, "kinetic_energy_and_motion": "Mn 51%, Ge 47%"}, {"frequency_cm-1": 374, "symmetry": "A2g", "allowed_in": "neither Raman nor infrared", "gruneisen_parameter": 1.8, "slope_cm-1_per_GPa": 4.8, "kinetic_energy_and_motion": "Mn 100%"}, {"frequency_cm-1": 466, "symmetry": "A2u", "allowed_in": "infrared", "gruneisen_parameter": 1.28, "slope_cm-1_per_GPa": 4.2, "kinetic_energy_and_motion": "C 84%, Mn 15%; stretches Mn–C"}, {"frequency_cm-1": 541, "symmetry": "A1u", "allowed_in": "neither Raman nor infrared", "gruneisen_parameter": 1.48, "slope_cm-1_per_GPa": 5.7, "kinetic_energy_and_motion": "C 100%; stretches Mn–C"}, {"frequency_cm-1": 607, "symmetry": "Eu", "allowed_in": "infrared", "gruneisen_parameter": 1.78, "slope_cm-1_per_GPa": 7.7, "kinetic_energy_and_motion": "C 86%; stretches Mn–C"}, {"frequency_cm-1": 669, "symmetry": "Eu", "allowed_in": "infrared", "gruneisen_parameter": 1.73, "slope_cm-1_per_GPa": 8.2, "kinetic_energy_and_motion": "C 96%; stretches Mn–C"}], "bulk_modulus_GPa": 141, "percent_change_of_axes_for_1_percent_of_volume": {"a": 0.31, "c": 0.38}}, "ground_state": {"method": "r²SCAN", "program": "dft", "energy_above_hull_meV_per_atom": 37, "magnetic_order": "ferrimagnetic"}, "notes_on_the_results": {"notes": ["If it's really a metal, free electrons largely hide the infrared lines.", "A separate calculation of its harmonic spectrum, by frozen waves, found no imaginary mode at its own wavevectors.", "The remaining notes are on the crystal's structure and ground state.", "The crystal lies 37 meV per atom above another structure of this formula, one built by analogy with a form of V₃GeC, in space group Cmcm."]}, "run_times": {"this_property": ["r²SCAN relaxation in a fixed cell, 5 runs (10 atoms, 800 k-points, spin-polarised): from 11 s (1 step) to 18 s (3 steps) on 16 vCPUs (AMD EPYC), summing to 75 s.", "r²SCAN finite-difference Γ-point phonons with their ground state, 3 runs (10 atoms, 800 k-points, spin-polarised): 7.8 to 8.7 min each on 16 vCPUs (AMD EPYC), summing to 25 min.", "Together these used 6.9 vCPU-hours."]}}